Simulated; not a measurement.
{"kind": "a ferroelectric domain wall in a random alloy", "material": "Al₀.₆₆₇Sc₀.₃₃₃N", "phase": "wurtzite (P6₃mc), whose non-polar parent has flat hexagonal layers. That phase is assumed, and needn't be the stable one, nor switch in practice", "condition": "on its own relaxed lattice", "wall": "180° wall on (10-10), the zigzag inversion boundary IDB*", "method": "Plane-wave PAW DFT at 0 K, with no applied field and no zero-point energy, in the DFT code, whose builds are named with the runs below. The main method is r²SCAN+rVV10, on whose forces the structures were relaxed. The periodic cell has 216 sites and two walls, and is 25 Å long. It holds one random arrangement (number 3), with the guests spread evenly over the planes, and its lattice is the single domain's, relaxed in the host's shape. The wall's energy is the mean of four walls, from two cells in which the domains have changed places, so that the alloy's local preference for either domain cancels. One wall was then put at four places, 2.8 Å apart, which climbing elastic bands join, with the wall held flat, so that all the rows of atoms in one plane reverse together. A wall that moves row by row meets lower barriers. The learned potential PET-MAD proposed starts and steps. It relaxed 6 shaken copies of each single domain, 11 of each place of the wall and several starting paths for each band, and DFT tried the lowest. A copy of a single domain in which a row had reversed wasn't counted, though in a rich alloy one can be lower. The values in r²SCAN, PBEsol, LDA and HSE06 are single points on the main method's structures, stretched as each one's lattice of the pure host is, which tend to agree better than separate relaxations would. In a rich alloy the pure host's stretch leaves the other methods under stress. The DFT code's energies are on a shifted 2×2×1 k-mesh, at a cutoff of 540 eV (510 in HSE06). Its search for lower electronic states was on for each of those points, which were closed shells, without spin.", "numerical_checks": "One arrangement in a small cell is only a sample. Along one series of AlScN the wall's energy strayed from a smooth trend by up to about 20%. Barriers hold only for the cell that is named, since in AlN eight lone defects' effects on one changed by 100% of their mean size, on average, in a cell of twice the area.", "series": ["The 180° wall on (10-10), the zigzag inversion boundary IDB*, in AlN alloyed with Sc, in arrangement 3, changing the share of its Al that is replaced", "The 180° wall on (10-10), the zigzag inversion boundary IDB*, in AlN with about 33% of its Al replaced, in arrangement 3, changing the guests"], "lab_check": "No measured barrier or binding energy was found, nor any directly measured wall energy, so those are unchecked. The main method met five of six marks on walls' structure and gap, which were set beforehand. At GaN's (10-10) wall one domain's Ga layers lie 7.5 pm along c from the other's N layers, against a measured 8 ± 1 (7% less), and the wall expands by 4.7 pm, against 0 ± 4, which is the miss (1.7% of the planes' spacing; Labat et al., doi:10.1021/acsnano.5b03857). That plane is lower than (11-20), as is seen. The gap there is unchanged within 0.4%, where luminescence suggests a fall of 0.55% (arXiv:1607.04036). That met its mark only barely, so small changes of a gap shouldn't be trusted. In GaN with 31% Sc, the steps between facing columns are 2% larger for the metals, and 15% smaller for N, than those imaged in a film that its authors modelled at that share (arXiv:2312.08645).", "wall_energy_mJ_per_m2": {"r²SCAN+rVV10": 213, "r²SCAN": 204, "PBEsol": 195, "LDA": 206, "HSE06": 201}, "mean_barrier_of_the_three_steps_in_both_directions_mJ_per_m2": {"r²SCAN+rVV10": 311, "r²SCAN": 312, "PBEsol": 280, "LDA": 294, "HSE06": 306}, "agreement": "The methods agree on the sign of the wall's energy, and span 8% of the largest value. The methods agree on the sign of the mean barrier to one step of the wall, and span 10% of the largest value.", "frame": "The wall lies in the xy plane, with the domain A above it and B below, and a step moves it upwards, so that B grows. From the non-polar parent, A's cations are shifted against its anions towards +x, and B's towards −x, and at a 90° wall both towards +z as well. A row is a line of atoms along x.", "steps": [{"band": 1, "cations_in_the_rows_that_reverse": {"Al": 8, "Sc": 4}, "barrier_upwards_and_downwards_eV": {"r²SCAN+rVV10": [1.612, 1.72], "r²SCAN": [1.617, 1.719], "PBEsol": [1.468, 1.549], "LDA": [1.523, 1.612], "HSE06": [1.577, 1.688]}}, {"band": 2, "cations_in_the_rows_that_reverse": {"Sc": 4, "Al": 8}, "barrier_upwards_and_downwards_eV": {"r²SCAN+rVV10": [2.019, 2.196], "r²SCAN": [2.022, 2.207], "PBEsol": [1.791, 1.965], "LDA": [1.848, 2.02], "HSE06": [1.979, 2.172]}}, {"band": 3, "cations_in_the_rows_that_reverse": {"Al": 8, "Sc": 4}, "barrier_upwards_and_downwards_eV": {"r²SCAN+rVV10": [1.755, 2.111], "r²SCAN": [1.774, 2.115], "PBEsol": [1.62, 1.928], "LDA": [1.67, 2.002], "HSE06": [1.73, 2.071]}}], "in_r²SCAN+rVV10": {"lattice_Å": {"a": 3.261, "c": 5.005}, "shift_between_the_domains_as_a_share_of_the_pure_host's": 0.901, "wall's_area_in_the_cell_Å2": 97.9, "pure_host's_wall_energy_mJ_per_m2": 257, "bonds_and_charges": {"about": "An ion's neighbours are the counter-ions within 1.27 times the mean of its three shortest bonds.", "in_a_single_domain": {"Sc": {"ions_by_number_of_neighbours": {"4": 36}, "shortest_mean_longest_bond_Å": [2.004, 2.073, 2.193], "least_and_most_Bader_charge": [1.86, 1.9]}, "N": {"least_and_most_Bader_charge": [-2.5, -1.8]}, "Al": {"ions_by_number_of_neighbours": {"4": 72}, "shortest_mean_longest_bond_Å": [1.837, 1.91, 1.994], "least_and_most_Bader_charge": [2.48, 2.5]}}, "within_2.9_Å_of_the_walls": {"Sc": {"ions_by_number_of_neighbours": {"4": 15, "5": 1}, "shortest_mean_longest_bond_Å": [2.002, 2.08, 2.603], "least_and_most_Bader_charge": [1.86, 1.9]}, "N": {"least_and_most_Bader_charge": [-2.5, -1.98]}, "Al": {"ions_by_number_of_neighbours": {"4": 32}, "shortest_mean_longest_bond_Å": [1.84, 1.906, 2.02], "least_and_most_Bader_charge": [2.48, 2.51]}}}}, "gap_on_the_k-mesh,_which_misses_Γ,_in_a_single_domain_and_with_the_walls_eV": {"r²SCAN+rVV10": [4.01, 3.8], "HSE06": [4.91, 4.72]}, "structure_in_r²SCAN+rVV10": {"about": "The atoms within 2.9 Å of the plane where the domains were joined, in Å.", "cell": [[10.01, 0.0, 0.0], [0.0, 9.783, 0.0], [-0.133, 1.568, 25.453]], "atoms": ["Al -0.323 6.374 -1.918", "N 2.752 6.524 -1.819", "Sc -0.158 0.109 -1.971", "N 2.699 -0.173 -2.012", "Al -0.406 3.312 -1.823", "N 2.821 3.417 -1.861", "Al 4.662 6.568 -1.849", "N 7.798 6.305 -1.995", "Al 4.634 -0.111 -1.910", "N 7.773 0.199 -1.855", "Sc 4.854 3.321 -1.926", "N 7.640 3.236 -1.715", "Al 2.115 8.116 -1.031", "N 0.140 8.016 -1.108", "Sc 2.494 1.626 -0.925", "N 0.383 1.819 -1.052", "Al 2.181 4.899 -0.965", "N 0.240 4.874 -0.959", "Sc 7.377 8.139 -1.033", "N 5.233 8.153 -0.968", "Al 7.106 1.626 -0.895", "N 5.092 1.475 -0.893", "Al 7.156 4.888 -0.961", "N 5.248 5.063 -0.914", "Sc 0.125 8.196 0.978", "N 2.236 8.337 0.853", "Sc 0.243 1.695 0.974", "N 2.339 1.620 1.131", "Al 0.331 4.871 0.946", "N 2.268 4.756 0.945", "Al 5.379 8.211 0.958", "N 7.348 8.277 1.022", "Al 5.270 1.588 1.024", "N 7.223 1.641 0.994", "Al 5.316 4.899 0.970", "N 7.207 4.787 0.901", "Al 2.827 9.796 1.923", "N -0.359 9.872 2.089", "Al 2.868 3.222 1.902", "N -0.388 3.407 1.797", "Sc 2.784 6.582 1.810", "N -0.144 6.407 1.923", "Al 7.778 9.871 1.934", "N 4.734 9.759 1.907", "Al 7.759 3.278 1.817", "N 4.775 3.252 1.857", "Sc 7.728 6.444 1.949", "N 4.935 6.571 1.873"]}, "run_times": ["r²SCAN+rVV10 relaxation of the unit cell, with starts or steps proposed by the learned potential PET-MAD, and its Berry phases (4 atoms): 26 s on 8 vCPUs (AMD EPYC).", "r²SCAN+rVV10 relaxations and elastic bands of a clean wall in the DFT code, with starts or steps proposed by the learned potential PET-MAD (36 atoms): 259 s on 8 vCPUs (AMD EPYC).", "r²SCAN+rVV10 single points, with a search for lower electronic states (36 atoms): 39 s on 8 vCPUs (AMD EPYC).", "r²SCAN+rVV10 relaxations of the alloy's two single domains, in the DFT code, with starts or steps proposed by the learned potential PET-MAD (216 atoms): 504 s on 16 vCPUs (AMD EPYC).", "r²SCAN+rVV10 relaxations of the alloy with the wall at one place, in the DFT code, with starts or steps proposed by the learned potential PET-MAD, 5 runs (216 atoms): 203 to 412 s each on 16 vCPUs (AMD EPYC).", "r²SCAN+rVV10 elastic bands of one step of the wall, in the DFT code, with starts or steps proposed by the learned potential PET-MAD, 3 runs (216 atoms): 1,086 to 2,755 s each on 16 vCPUs (AMD EPYC, Intel Xeon).", "r²SCAN+rVV10 single points, with a search for lower electronic states (216 atoms): 1,019 s on 16 vCPUs (AMD EPYC).", "r²SCAN relaxation of the unit cell, with starts or steps proposed by the learned potential PET-MAD, and its Berry phases (4 atoms): 22 s on 8 vCPUs (AMD EPYC).", "r²SCAN single points, with a search for lower electronic states (216 atoms): 1,726 s on 16 vCPUs (Intel Xeon).", "PBEsol relaxation of the unit cell, with starts or steps proposed by the learned potential PET-MAD, and its Berry phases (4 atoms): 20 s on 8 vCPUs (AMD EPYC).", "PBEsol single points, with a search for lower electronic states (216 atoms): 313 s on 16 vCPUs (AMD EPYC).", "LDA relaxation of the unit cell, with starts or steps proposed by the learned potential PET-MAD, and its Berry phases (4 atoms): 17 s on 8 vCPUs (AMD EPYC).", "LDA single points, with a search for lower electronic states (216 atoms): 307 s on 16 vCPUs (AMD EPYC).", "HSE06 relaxation of the unit cell, with starts or steps proposed by the learned potential PET-MAD (4 atoms): 19 s on 8 vCPUs (AMD EPYC).", "HSE06 single points, with a search for lower electronic states (216 atoms): 150 s on one H200."]}